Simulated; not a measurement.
{"formula": "Ag2MgTeSe4", "space_group": "Imma", "property": "relaxed structure and formation energy", "method": {"name": "r²SCAN", "program": "dft", "known_error": "On compounds other than oxides and halides in our tests, it missed measured formation enthalpies by 0.06 eV per atom and volumes by 1.6% on average. Its competing phases and elements may have used any of our builds. Put on one zero, their energies agreed within 0.13 meV per atom in nine of ten, but about one magnetic run in fifty ended in another state."}, "notes": ["A learned potential took the relaxation's first steps, and DFT finished it. No distortion of lower symmetry was looked for, except any that an order of spins or orbitals brings, so the crystal may be unstable against one.", "The values with spin–orbit coupling rest on a further run, with no atom moved. All the others leave it out.", "The hull is built from a list of measured and predicted phases of these elements, in the same method. Most of those were relaxed by a learned potential and then loosely by DFT, which in a few left the potential's cell as it was.", "In our tests the cohesive energies of 22 transition metals missed by 0.4 eV per atom on average, and a compound carries its elements' errors in proportion.", "The states at the Fermi level are averaged over about 0.1 eV.", "A label such as Ag1 counts that element's sites, in the structure's order.", "Our list of phases has no other structure of this formula, so none was compared.", "r²SCAN puts Cu's and Ag's filled d levels too high, so such a compound's gap is typically 0.6 to 1.1 eV too narrow, and can close."], "values": {"formation_energy_eV_per_atom": -0.385, "energy_above_hull_meV_per_atom": 45, "cohesive_energy_eV_per_atom": 2.86, "band_gap_eV": 0.0, "states_at_fermi_level_per_eV_per_atom": 0.15, "unenhanced_sommerfeld_coefficient_mJ_per_K2_per_mol_of_atoms": 0.34, "density_g_per_cm3": 6.33, "volume_Å3_per_atom": 22.43, "magnetic_order": "none", "formation_energy_with_spin_orbit_eV_per_atom": -0.38, "band_gap_with_spin_orbit_eV": 0.0, "states_at_fermi_level_with_spin_orbit_per_eV_per_atom": 0.16, "dimensions_of_bonding": 3, "is_polar": false, "nearest_neighbours_Å": {"Mg–Se": 2.75, "Ag–Se": 2.8, "Te–Se": 2.83}, "neighbours": {"Ag1": "6 Se (4 at 2.80 and 2 at 2.81 Å) [AgSe₆ octahedron]", "Ag2": "6 Se (2 at 2.88 and 4 at 2.89 Å) [AgSe₆ octahedron, angles 87 to 93°]", "Mg": "6 Se (2 at 2.75 and 4 at 2.76 Å) [MgSe₆ octahedron]", "Te": "6 Se (2 at 2.83 and 4 at 2.85 Å) [TeSe₆ octahedron]", "Se1": "2 Mg at 2.76 Å, 3 Ag (1 at 2.81 and 2 at 2.89 Å) and 1 Te at 2.83 Å", "Se2": "1 Mg at 2.75 Å, 3 Ag (2 at 2.80 and 1 at 2.88 Å) and 2 Te at 2.85 Å"}, "shortest_distances_of_other_pairs_Å": {"Ag–Ag": 3.96, "Mg–Mg": 3.96, "Ag–Mg": 3.99}, "lowest_mixture_of_other_formulas": [{"formula": "Ag2TeSe3", "space_group": "Cc", "share_of_atoms": 0.75, "formation_energy_eV_per_atom": -0.082, "structure_is_by_analogy": true}, {"formula": "MgSe", "space_group": "P6_3mc", "share_of_atoms": 0.25, "formation_energy_eV_per_atom": -1.473, "structure_is_from": "the Materials Project"}], "energy_above_that_mixture_meV_per_atom": 45}, "structure": {"cell": {"a": 7.924, "b": 8.034, "c": 11.272}, "sites": [["Ag", "4a", 0, 0, 0], ["Ag", "4c", 0.25, 0.25, 0.25], ["Mg", "4d", 0.25, 0.25, 0.75], ["Te", "4b", 0, 0, 0.5], ["Se", "8h", 0, 0.0111, 0.7507], ["Se", "8i", 0.2453, 0.25, 0.9942]], "relaxed_in": "r²SCAN", "before_relaxation": {"source": "a calculated one from the Alexandria database", "space_group": "Imma", "cell": {"a": 7.991, "b": 8.041, "c": 11.374}, "sites": [["Ag", "4a", 0, 0, 0], ["Ag", "4c", 0.25, 0.25, 0.25], ["Mg", "4d", 0.25, 0.25, 0.75], ["Te", "4b", 0, 0, 0.5], ["Se", "8h", 0, 0.0096, 0.7507], ["Se", "8i", 0.2449, 0.25, 0.9939]]}}, "notes_on_the_results": {"notes": ["Through its 6 Se, Ag1 shares edges with 6 Ag, 4 Mg and 2 Te, and corners with 6 Te. Through its 6 Se, Ag2 shares edges with 6 Ag, 2 Mg and 4 Te, and corners with 6 Mg. Through its 6 Se, Mg shares edges with 6 Ag, 2 Mg and 4 Te, and corners with 6 Ag. Through its 6 Se, Te shares edges with 6 Ag, 4 Mg and 2 Te, and corners with 6 Ag.", "The formation energy is relative to fcc Ag, hcp Mg, trigonal Te and trigonal Se.", "The MgSe in the mixture lies 11 meV per atom below a measured form, which is in space group Fm-3m (COD 9008673).", "No lower state came from starting with parallel spins.", "Its electrons could fill whole bands, but these overlap the next by at least 0.73 eV."]}, "run_times": {"relaxation_and_ground_state": ["The learned potential PET-MAD, first guess at the structure, which DFT may not use (16 atoms): 11 s on 4 vCPUs (Intel Xeon).", "r²SCAN single point, 2 runs (16 atoms): 12 s (3×3×3 k-mesh, spin-polarised) and 15 s (5×5×5 k-mesh, light settings) on 4 vCPUs (AMD EPYC).", "r²SCAN single point, 3 runs (16 atoms): from 9 s (5×5×5 k-mesh, spin-polarised, light settings) to 18 s (288 k-points) on 16 vCPUs (AMD EPYC), summing to 39 s.", "r²SCAN relaxation (16 atoms, 5×5×5 k-mesh, 5 steps): 19 s on 16 vCPUs (AMD EPYC).", "r²SCAN single point with band energies (16 atoms, 5×5×5 k-mesh, bands at 102 k-points): 25 s on 16 vCPUs (AMD EPYC).", "r²SCAN single point with density of states (16 atoms, 4×4×4 k-mesh, 8×8×8 k-mesh for the density of states): 13 s on 16 vCPUs (AMD EPYC).", "r²SCAN+SOC single point with density of states (16 atoms, 4×4×4 k-mesh, 8×8×8 k-mesh for the density of states): 52 s on 16 vCPUs (AMD EPYC).", "Together these used 42 vCPU-minutes."]}}